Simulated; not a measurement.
{"formula": "FePt2", "space_group": "P-62m", "property": "electric field gradients and quadrupole couplings", "method": {"name": "r²SCAN", "program": "dft", "known_error": "These runs use the DFT code's usual PAW data, as the ground state did."}, "notes": ["The gradients are for atoms at rest. Vzz is the tensor's principal value of largest size. A site's number counts its element's sites in the structure's order.", "Spin–orbit coupling is left out, which can move the gradients at and beside Pt. In our tests it moved some heavy elements' by next to nothing, and Bi's in Bi₂Se₃ by over half.", "The gradients are those of the magnetic state, whose order, uneven filling of the orbitals or slight distortion can give a site a gradient or an asymmetry that the structure's symmetry forbids. Where it makes a site's atoms differ, the largest is given.", "The remaining notes are on the crystal's structure and ground state.", "r²SCAN puts the magnetic metals Cr, Fe and Co too low in energy beside many of their compounds, so one that has been made can seem unstable, most of all where that element is among its competing phases.", "r²SCAN can give a metal moments that are too large, or that the real one lacks, and can choose the wrong order."], "caution": "Some of these results are doubtful; see the notes after them.", "values": {"sites": {"Fe1": {"Vzz_1e21_V_per_m2": 2.77, "asymmetry": 0.0}, "Fe2": {"Vzz_1e21_V_per_m2": 2.77, "asymmetry": 0.0}, "Pt1": {"Vzz_1e21_V_per_m2": -5.43, "asymmetry": 0.58, "Vzz_axis": "along c (towards a neighbouring Pt)"}, "Pt2": {"Vzz_1e21_V_per_m2": -1.98, "asymmetry": 0.07, "Vzz_axis": "along c (towards a neighbouring Pt)"}}}, "structure": {"cell": {"a": 7.39, "c": 2.751}, "sites": [["Fe", "1a", 0, 0, 0], ["Fe", "2d", "1/3", "2/3", 0.5], ["Pt", "3f", 0.366, 0, 0], ["Pt", "3g", 0.7031, 0, 0.5]], "relaxed_in": "r²SCAN", "starting_structure": "a calculated one from the Alexandria database"}, "ground_state": {"method": "r²SCAN", "program": "dft", "energy_above_hull_meV_per_atom": 41, "magnetic_order": "ferromagnetic"}, "notes_on_the_results": {"notes": ["By Löwdin's projections in the DFT code, Pt1's d orbitals hold 9.07 electrons, and dxy + dx²−y² − (dxz + dyz)/2 − dz² is +0.05, with z along the axis of Vzz; Pt2's d orbitals hold 9.05 electrons, and dxy + dx²−y² − (dxz + dyz)/2 − dz² is +0.02, with z along the axis of Vzz. These counts move charge from anions to cations, so they compare only between sites with like neighbours, and to about 0.03 electron. A positive imbalance makes Vzz more positive, but uneven p orbitals, which aren't counted, often outweigh it.", "The gradient at Pt1 and Pt2 is what is left of large parts that cancel.", "At Fe1 and Fe2, a coarser mesh of k-points may change the gradient by up to a quarter, or by 0.04 × 10²¹ V/m² where it is small.", "We haven't compared a gradient at Pt1 and Pt2 with measurement, so the known error doesn't cover it.", "The remaining notes are on the crystal's structure and ground state.", "Another structure of this formula, one from Alexandria in space group I4/mmm, lies 37 meV per atom below the crystal."]}, "run_times": {"this_property": ["r²SCAN single point with electric field gradients (9 atoms, 3,630 k-points, spin-polarised): 2.8 min on 16 vCPUs (Intel Xeon).", "r²SCAN single point with electric field gradients on a coarser k-mesh as a check (9 atoms, 1,863 k-points, spin-polarised): 4.9 min on 4 vCPUs (Intel Xeon).", "r²SCAN single point (9 atoms, 882 k-points, spin-polarised): 3.3 min on 4 vCPUs (Intel Xeon).", "Together these used 77 vCPU-minutes."]}}